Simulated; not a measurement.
{"formula": "HfNi2Pt", "space_group": "P4/mmm", "property": "plasma frequency and Fermi velocity", "method": {"name": "r²SCAN", "program": "The DFT code and BoltzTraP2 26.3.1", "known_error": "In our tests on 28 metals, its plasma frequencies missed the measured ones by 13% in the median and were mostly too high, most of all in the magnets Fe and FeSn, at 1.7 and 2.6 times the measured."}, "notes": ["BoltzTraP2 interpolated the bands from 810 irreducible k-points. The sums over the Fermi surface are at 300 K, without spin–orbit coupling. The plasma frequency is Drude's, unscreened. All electrons are taken to have one mean free path λ, which isn't calculated. Correlations that make electrons heavier are left out."], "structure": {"cell": {"a": 3.844, "c": 3.746}, "sites": [["Hf", "1a", 0, 0, 0], ["Ni", "2e", 0, 0.5, 0.5], ["Pt", "1c", 0.5, 0.5, 0]], "relaxed_in": "r²SCAN", "starting_structure": "a calculated one from the Alexandria database"}, "values": {"plasma_frequency_eV": 2.58, "rms_fermi_velocity_1e5_m_per_s": 4.48, "resistivity_times_mean_free_path_1e-16_ohm_m2": 47.1, "lowest_plasma_frequency_eV": 2.24, "highest_plasma_frequency_eV": 2.74, "resistivity_times_mean_free_path_along_best_axis_1e-16_ohm_m2": 39.3, "resistivity_times_mean_free_path_along_worst_axis_1e-16_ohm_m2": 78.0}, "ground_state": {"method": "r²SCAN", "program": "dft", "energy_above_hull_meV_per_atom": 7, "magnetic_order": "none"}, "notes_on_the_results": {"notes": ["The plasma frequency is 2.74 eV in the ab plane and 2.24 along c, with a root mean square of 2.58. On their own k-mesh, these sums have 0.18 states per eV and atom at the Fermi level.", "The resistivity times λ is 39.3 × 10⁻¹⁶ Ω m² in the ab plane and 78.0 along c, with a harmonic mean of 47.1.", "The remaining notes are on the crystal's structure and ground state.", "The crystal lies 7 meV per atom above another structure of this formula, one built by analogy with a form of HfTiNi₂, in space group Cmcm."]}, "run_times": {"this_property": ["r²SCAN single point with band energies, 5 runs (4 atoms, 768 k-points): from 8 s (bands at 135 k-points) to 18 s (bands at 810 k-points) on 4 vCPUs (AMD EPYC), summing to 68 s.", "BoltzTraP2, band interpolation and Boltzmann transport, 3 runs (4 atoms, 3 bands): from 8 s (135 irreducible k-points) to 9 s (810 irreducible k-points) on 4 vCPUs (Intel Xeon), summing to 26 s.", "Together these used 6.3 vCPU-minutes."]}}